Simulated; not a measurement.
{"formula": "Mg2RhSn2", "space_group": "C2/m", "property": "electric field gradients and quadrupole couplings", "method": {"name": "r²SCAN", "program": "dft", "known_error": "In our tests on 74 crystals, 83 quadrupole couplings of various elements lay typically 10% from the measured ones, and within 25% four times in five, though small ones can be far off."}, "notes": ["The gradients are for atoms at rest. Vzz is the tensor's principal value of largest size. A coupling is the size of eQVzz/h, for the isotope's tabulated quadrupole moment Q (Stone, IAEA, INDC(NDS)-0833, 2021). A site's number counts its element's sites in the structure's order.", "Spin–orbit coupling is left out, which can move the gradients at and beside Sn. In our tests it moved some heavy elements' by next to nothing, and Bi's in Bi₂Se₃ by over half."], "caution": "Some of these results are doubtful; see the notes after them.", "values": {"sites": {"Mg1": {"Vzz_1e21_V_per_m2": -1.85, "asymmetry": 0.9, "Vzz_axis": "towards a neighbouring Rh", "isotope": "25Mg", "quadrupole_coupling_size_MHz": 8.9, "highest_NQR_line_MHz": 2.39}, "Mg2": {"Vzz_1e21_V_per_m2": 0.61, "asymmetry": 0.13, "Vzz_axis": "at 61° to its shortest bond (to Rh)", "isotope": "25Mg", "quadrupole_coupling_size_MHz": 2.95, "highest_NQR_line_MHz": 0.881}, "Rh": {"Vzz_1e21_V_per_m2": -3.35, "asymmetry": 0.03}, "Sn1": {"Vzz_1e21_V_per_m2": 12.9, "asymmetry": 0.57}, "Sn2": {"Vzz_1e21_V_per_m2": -14.2, "asymmetry": 0.1}}}, "structure": {"cell": {"a": 9.986, "b": 4.243, "c": 10.974, "beta": 112.77}, "sites": [["Mg", "4i", 0.0189, 0, 0.1849], ["Mg", "4i", 0.1814, 0, 0.6408], ["Rh", "4i", 0.2983, 0, 0.1774], ["Sn", "4i", 0.3407, 0, 0.9492], ["Sn", "4i", 0.4549, 0, 0.6094]], "relaxed_in": "r²SCAN", "starting_structure": "a calculated one from the Alexandria database"}, "ground_state": {"method": "r²SCAN", "program": "dft", "energy_above_hull_meV_per_atom": 63, "magnetic_order": "none"}, "notes_on_the_results": {"notes": ["At Rh, Sn1 and Sn2, a coarser mesh of k-points may change the gradient by up to a quarter, or by 0.04 × 10²¹ V/m² where it is small.", "Where the asymmetry is near 1, Vzz's sign and axis say little."]}, "run_times": {"this_property": ["r²SCAN single point with electric field gradients, 2 runs (10 atoms): 18 s (960 k-points) and 34 s (1,920 k-points) on 16 vCPUs (AMD EPYC)."]}}